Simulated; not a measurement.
{"material": "amorphous Dy₂O₃ on GaN", "family": "amorphous insulators on GaN and silicon carbide", "design": {"channel": "GaN", "host": "Dy", "guest": null, "share": 0.3, "nitrogen": 0}, "what": "one cell of amorphous Dy₂O₃", "formula": "Dy38O57", "method": "Quenched from the melt with the learned potential PET-MAD, which also gave the vibrations, and relaxed with its cell in r²SCAN (our DFT code). The gap with vibrations is from one snapshot, so its difference from the gap at rest is noisy. A gap is at Γ. It passes over one filled level for every 20 anions, and up to as many empty ones that are spread over fewer than ten atoms. The optical permittivity is from r²SCAN in VASP.", "check_against_measurements": {"summary": "Barriers for holes were compared with 18 photoemission values from three groups, mostly of simple oxides on GaN. A change of insulator within one group's values was 0.63 eV off, against 1.03 eV for predicting no change, but among the metal oxides alone it was hardly better than predicting no change. Barriers for electrons failed the same check (1.6 eV off, no better than no change), and oxynitrides, the interface's own dipole and the other properties are unchecked.", "properties": {"barrier for holes": {"bar": "missed, with an error in a change of 0.63 eV, where 0.5 was allowed and predicting no change gives 1.03", "least_change_taken_as_resolved": "0.65 eV"}}, "failed": {"barrier for electrons": "an error in a change of 1.63 eV, against a bar of 0.50 and 1.60 for predicting no change"}}, "known_limit": "Against 12 measured cases on GaN and SiC, ten of this method's conduction edges were within about 0.8 eV, as often high as low. MgO's was about 3 eV too low, and that of an oxide of Al and Ti 1.5 eV too high. So a change in the barrier for electrons between insulators was no better than predicting none. Where our DFT code holds a lanthanide's 4f shell in the core, it uses pslibrary's PAW files with an added f projector. That projector was set by agreement with VASP, so a repeat in VASP isn't wholly independent.", "caveats": ["The learned potential treated Dy as Y. DFT has Dy with its 4f shell in the core, so the edges leave out any 4f levels.", "By our own rule, a cell is partly crystallised if its cations' strongest Bragg peak is over half a perfect crystal's. Glassy ones have 0.15 to 0.4 of it, and some lie between.", "The hybrid's gaps of these glasses can miss those of real films by about 2 eV either way. Silica's is 9.9 eV against a measured 8.9 (Afanas'ev and Stesmans, 2000), and MgO's barriers on GaN are 2.3 eV for holes and 0.1 for electrons, against a measured 1.2 and 2.8 (Supardan and colleagues, 2019)."], "quench_ps": 13.8, "partly_crystallised": true, "density_g_cm3": 8.254, "optical_permittivity_zz": 3.835, "gap_ev": {"r2scan": 3.809, "hse06": 4.798, "dielectric_dependent_pbe0": 5.62, "dielectric_dependent_pbe0_with_vibrations": 5.398}, "cations": {"Dy": {"anions_around": 5.947, "median_bond_angstrom": 2.276}}, "largest_force_left_ev_angstrom": 0.016, "structure_from_learned_potential": {"lattice_angstrom": [[11.289, 0.0, 0.0], [0.0, 11.289, 0.0], [0.0, 0.0, 11.289]], "sites_fractional": [["O", 0.9561, 0.827, 0.3408], ["Dy", 0.2972, 0.2232, 0.8732], ["Dy", 0.3025, 0.0352, 0.1441], ["O", 0.7478, 0.1269, 0.3675], ["Dy", 0.3637, 0.7148, 0.6686], ["Dy", 0.5291, 0.4163, 0.6851], ["O", 0.102, 0.4269, 0.6225], ["O", 0.6299, 0.0495, 0.8669], ["Dy", 0.8813, 0.8249, 0.7124], ["O", 0.4844, 0.0033, 0.4619], ["Dy", 0.342, 0.8669, 0.3858], ["Dy", 0.1996, 0.6689, 0.1996], ["Dy", 0.0455, 0.722, 0.4812], ["O", 0.078, 0.3338, 0.2592], ["O", 0.4782, 0.5725, 0.8006], ["Dy", 0.3676, 0.3558, 0.1856], ["O", 0.242, 0.4972, 0.1162], ["Dy", 0.8362, 0.1789, 0.1603], ["Dy", 0.0183, 0.0899, 0.9135], ["O", 0.7155, 0.2995, 0.0314], ["O", 0.236, 0.2531, 0.4978], ["O", 0.4544, 0.9133, 0.2119], ["O", 0.5754, 0.8014, 0.9784], ["O", 0.4888, 0.4488, 0.0757], ["Dy", 0.6962, 0.1384, 0.7088], ["O", 0.2203, 0.4035, 0.8837], ["Dy", 0.1029, 0.3734, 0.057], ["Dy", 0.4881, 0.7387, 0.1455], ["Dy", 0.6112, 0.8609, 0.5584], ["O", 0.4742, 0.1885, 0.2377], ["O", 0.7331, 0.5496, 0.972], ["Dy", 0.8074, 0.5429, 0.5966], ["O", 0.2768, 0.0738, 0.3363], ["Dy", 0.0963, 0.5332, 0.776], ["Dy", 0.8803, 0.9892, 0.4378], ["O", 0.2253, 0.8126, 0.5426], ["Dy", 0.011, 0.906, 0.1669], ["O", 0.1492, 0.9907, 0.0263], ["O", 0.1981, 0.8645, 0.2429], ["Dy", 0.7383, 0.9206, 0.0027], ["O", 0.7061, 0.8765, 0.3845], ["O", 0.1433, 0.1528, 0.7643], ["O", 0.4009, 0.0755, 0.9751], ["O", 0.9707, 0.0716, 0.2707], ["Dy", 0.7913, 0.7206, 0.299], ["Dy", 0.7121, 0.3035, 0.4385], ["O", 0.8969, 0.02, 0.0375], ["O", 0.727, 0.7139, 0.6473], ["O", 0.8804, 0.3598, 0.5105], ["O", 0.0677, 0.7366, 0.0587], ["O", 0.5248, 0.8132, 0.7294], ["Dy", 0.3503, 0.5427, 0.9453], ["O", 0.3985, 0.3976, 0.3702], ["Dy", 0.9458, 0.4582, 0.3311], ["Dy", 0.1812, 0.8202, 0.9204], ["O", 0.3763, 0.528, 0.5805], ["O", 0.6356, 0.4794, 0.5076], ["O", 0.4785, 0.28, 0.8308], ["O", 0.8812, 0.6124, 0.434], ["O", 0.2324, 0.6565, 0.8132], ["O", 0.0372, 0.9159, 0.8076], ["O", 0.9729, 0.6502, 0.6706], ["O", 0.8247, 0.8066, 0.1314], ["Dy", 0.4925, 0.5759, 0.4119], ["Dy", 0.8243, 0.3756, 0.8948], ["O", 0.4689, 0.7476, 0.4982], ["Dy", 0.1141, 0.1696, 0.3587], ["Dy", 0.4084, 0.1878, 0.4365], ["Dy", 0.0168, 0.2562, 0.6356], ["O", 0.6723, 0.0678, 0.119], ["Dy", 0.6451, 0.6683, 0.8307], ["O", 0.7613, 0.9819, 0.626], ["O", 0.867, 0.2189, 0.7649], ["O", 0.9591, 0.2538, 0.0113], ["Dy", 0.468, 0.9245, 0.8706], ["O", 0.7129, 0.4541, 0.7474], ["O", 0.5782, 0.2381, 0.5783], ["Dy", 0.894, 0.6554, 0.0178], ["O", 0.2954, 0.9009, 0.7781], ["O", 0.6156, 0.6242, 0.2529], ["O", 0.9812, 0.4927, 0.9272], ["Dy", 0.5628, 0.1867, 0.0029], ["O", 0.8087, 0.7783, 0.8842], ["O", 0.7821, 0.3529, 0.2653], ["Dy", 0.5989, 0.0231, 0.2938], ["O", 0.9902, 0.8843, 0.5689], ["O", 0.1246, 0.5742, 0.3688], ["Dy", 0.145, 0.9684, 0.6527], ["O", 0.2494, 0.2364, 0.0715], ["O", 0.3688, 0.6814, 0.2912], ["Dy", 0.234, 0.4452, 0.4803], ["O", 0.3296, 0.7258, 0.0315], ["O", 0.0271, 0.1077, 0.5208], ["Dy", 0.6812, 0.47, 0.138], ["O", 0.8703, 0.5632, 0.1866]]}, "structure_after_r2scan": {"lattice_angstrom": [[11.371, 0.198, -0.262], [0.198, 11.083, 0.28], [-0.262, 0.28, 11.331]], "sites_fractional": [["O", 0.9538, 0.8212, 0.3396], ["Dy", 0.2841, 0.2241, 0.8744], ["Dy", 0.2926, 0.0337, 0.1333], ["O", 0.7589, 0.1236, 0.3583], ["Dy", 0.3655, 0.715, 0.6725], ["Dy", 0.5273, 0.4175, 0.6867], ["O", 0.0994, 0.4288, 0.6234], ["O", 0.6306, 0.069, 0.855], ["Dy", 0.8793, 0.8199, 0.7129], ["O", 0.4791, 0.9997, 0.4636], ["Dy", 0.3459, 0.8635, 0.3885], ["Dy", 0.2053, 0.6585, 0.2031], ["Dy", 0.0407, 0.7107, 0.4859], ["O", 0.0779, 0.3363, 0.2648], ["O", 0.4813, 0.5742, 0.8061], ["Dy", 0.371, 0.3271, 0.2027], ["O", 0.257, 0.4871, 0.1264], ["Dy", 0.8339, 0.1767, 0.1598], ["Dy", 0.0091, 0.092, 0.9056], ["O", 0.7244, 0.301, 0.0235], ["O", 0.2322, 0.2427, 0.5074], ["O", 0.4512, 0.9247, 0.2161], ["O", 0.5666, 0.8157, 0.9744], ["O", 0.4915, 0.3944, 0.0688], ["Dy", 0.7152, 0.1454, 0.7032], ["O", 0.216, 0.4064, 0.8939], ["Dy", 0.1055, 0.3744, 0.0649], ["Dy", 0.4843, 0.7533, 0.1437], ["Dy", 0.6129, 0.8595, 0.557], ["O", 0.5324, 0.2275, 0.3119], ["O", 0.7358, 0.5504, 0.9644], ["Dy", 0.8006, 0.5303, 0.5962], ["O", 0.3046, 0.1366, 0.298], ["Dy", 0.0952, 0.5319, 0.7786], ["Dy", 0.8883, 0.9859, 0.4317], ["O", 0.2272, 0.8145, 0.5421], ["Dy", 0.0104, 0.9046, 0.1661], ["O", 0.1449, 0.9845, 0.0183], ["O", 0.1983, 0.8829, 0.2483], ["Dy", 0.7317, 0.9326, 0.0014], ["O", 0.704, 0.8747, 0.3845], ["O", 0.1415, 0.1476, 0.7645], ["O", 0.4062, 0.0844, 0.9783], ["O", 0.9795, 0.0696, 0.2684], ["Dy", 0.7857, 0.7203, 0.2961], ["Dy", 0.6945, 0.297, 0.4206], ["O", 0.8912, 0.0246, 0.0352], ["O", 0.7214, 0.7044, 0.6559], ["O", 0.8715, 0.349, 0.5071], ["O", 0.0693, 0.7333, 0.0655], ["O", 0.5218, 0.825, 0.7247], ["Dy", 0.3542, 0.53, 0.9497], ["O", 0.3825, 0.4056, 0.3743], ["Dy", 0.9377, 0.4507, 0.3356], ["Dy", 0.1813, 0.815, 0.9214], ["O", 0.3749, 0.5266, 0.5821], ["O", 0.6348, 0.4775, 0.5036], ["O", 0.454, 0.2909, 0.8195], ["O", 0.8782, 0.6057, 0.4365], ["O", 0.2324, 0.6529, 0.8121], ["O", 0.0333, 0.9096, 0.8057], ["O", 0.963, 0.6432, 0.6705], ["O", 0.8233, 0.8094, 0.1303], ["Dy", 0.4853, 0.5725, 0.411], ["Dy", 0.8363, 0.3759, 0.8964], ["O", 0.4715, 0.7414, 0.503], ["Dy", 0.1251, 0.1656, 0.354], ["Dy", 0.4176, 0.1909, 0.4625], ["Dy", 0.0211, 0.253, 0.626], ["O", 0.6617, 0.0772, 0.1175], ["Dy", 0.6398, 0.6835, 0.8331], ["O", 0.7638, 0.9806, 0.6235], ["O", 0.888, 0.2119, 0.768], ["O", 0.9669, 0.2535, 0.0141], ["Dy", 0.4677, 0.9465, 0.855], ["O", 0.7155, 0.4173, 0.7412], ["O", 0.578, 0.2366, 0.5816], ["Dy", 0.8927, 0.659, 0.0208], ["O", 0.2937, 0.9, 0.7825], ["O", 0.608, 0.619, 0.242], ["O", 0.9844, 0.5004, 0.9318], ["Dy", 0.5616, 0.2124, 0.9817], ["O", 0.8013, 0.7902, 0.8853], ["O", 0.7833, 0.3511, 0.2592], ["Dy", 0.5972, 0.0346, 0.2956], ["O", 0.9894, 0.8735, 0.5707], ["O", 0.1242, 0.575, 0.3676], ["Dy", 0.1389, 0.9632, 0.652], ["O", 0.2449, 0.2308, 0.0702], ["O", 0.3706, 0.6942, 0.2907], ["Dy", 0.2318, 0.4414, 0.4855], ["O", 0.3291, 0.7132, 0.0367], ["O", 0.0356, 0.0996, 0.516], ["Dy", 0.6793, 0.4676, 0.1293], ["O", 0.8612, 0.5633, 0.1873]]}, "run_times": ["r²SCAN and HSE06 on the channel's crystal in our DFT code (4 atoms): 11 s on 16 vCPUs (Intel Xeon).", "melt, quench and vibrations of the glass with PET-MAD, 6 runs (95 atoms): 777 to 1,627 s each on 4 vCPUs (Intel Xeon).", "r²SCAN relaxation of the glass in our DFT code, 6 runs (95 atoms): 201 to 545 s each on 16 vCPUs (AMD EPYC, Intel Xeon).", "levels of the glass in our DFT code, once with HSE06 and twice with dielectric-dependent PBE0, 6 runs (95 atoms): 200 to 329 s each on 16 vCPUs (AMD EPYC).", "melt and quench of the insulator on the channel with PET-MAD, 10 runs (277 atoms): 1,134 to 7,802 s each on 16 vCPUs (AMD EPYC).", "r²SCAN relaxation of the stack in our DFT code, 10 runs (367 atoms): 356 to 1,634 s each on 16 vCPUs (AMD EPYC, Intel Xeon)."]}